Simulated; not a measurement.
{"formula": "V3Co3Pt2", "space_group": "Pmmm", "property": "optical response and colour of a metal", "method": {"name": "r²SCAN", "program": "dft", "known_error": "In our tests on 21 metals, its reflectance near 633 nm missed the measured one by 4 percentage points in the median, but by 19 to 28 in copper, TiN and AuAl₂, and in an earlier test by 38 in VN."}, "notes": ["The spectrum is that of independent particles, without local fields or spin–orbit coupling. The free electrons' damping isn't calculated, but taken as 0.1 eV. The transitions between bands are smeared by 0.1 eV, and their lifetimes, which would smooth peaks and dips, are left out.", "A reflectance is a flat surface's at normal incidence, and the colour is that of its mirror reflection in daylight. They and ε are means over polarisations. The film is free-standing and has that mean ε, and the sunlight is AM1.5G. The sphere is far smaller than the wavelength, and a value for a range is a mean over photon energy. The dip is the lowest clear local minimum from 390 to 750 nm, and its place is only rough.", "These are the figures of the magnetic order that is given, and can change much with that order. The plasma energy and colour can be far off if the moments are false.", "The lowest plasmon is taken as the first energy at which ε₁ rises through zero with an ε₂ under 2, or under 5 if that zero is sharp. The strongest peak of energy loss can lie far higher. Over 8 eV ε₁ often grazes zero, so the plasmon can be many eV wide, and another zero could have counted. Its energy hasn't been tested against measurement.", "The remaining notes are on the crystal's structure and ground state.", "r²SCAN puts the magnetic metals Cr, Fe and Co too low in energy beside many of their compounds, so one that has been made can seem unstable, most of all where that element is among its competing phases.", "r²SCAN can give a metal moments that are too large, or that the real one lacks, and can choose the wrong order."], "structure": {"cell": {"a": 3.735, "b": 3.696, "c": 7.427}, "sites": [["V", "1a", 0, 0, 0], ["V", "2s", 0.5, 0, 0.2575], ["Co", "1c", 0, 0, 0.5], ["Co", "1f", 0.5, 0.5, 0], ["Co", "1h", 0.5, 0.5, 0.5], ["Pt", "2r", 0, 0.5, 0.2555]], "relaxed_in": "r²SCAN", "starting_structure": "a calculated one from the Alexandria database"}, "values": {"unscreened_plasma_energy_of_free_electrons_eV": 4.01, "least_unscreened_plasma_energy_over_polarisations_eV": 3.59, "polarisation_of_plasmon_and_onset": "along b", "lowest_plasmon_eV": 12.01, "interband_onset_eV": null, "reflectance_percent": {"450 nm": 63, "550 nm": 62, "633 nm": 60, "650 nm": 59}, "permittivity_at_633_nm": {"ε1": 4.9, "ε2": 34}, "dip_in_reflectance": {"wavelength_nm": 690, "reflectance_percent": 59}, "interband_ε2": {"0.5 eV": 69, "0.75 eV": 59, "1 eV": 49, "1.25 eV": 41, "1.5 eV": 36, "2 eV": 34, "3 eV": 23, "5 eV": 7.7}, "colour_CIELAB": {"L*": 83, "a*": -1, "b*": -2, "C*": 2}, "sunlight_absorbed_by_an_opaque_piece_percent": 37, "daylight_through_a_10_nm_film_percent": 12, "width_of_hyperbolic_range_eV": 0.0, "absorption_of_a_small_sphere_in_water_um2_per_um3": {"400 to 700 nm": 8.8, "700 to 1350 nm": 3.6}, "mean_interband_ε2_from_800_to_2500_nm": 50}, "ground_state": {"method": "r²SCAN", "program": "dft", "energy_above_hull_meV_per_atom": 88, "magnetic_order": "ferrimagnetic"}, "notes_on_the_results": {"notes": ["The free electrons' plasma energy is 4.01 eV (4.0 along a, 4.4 along b and 3.6 along c). The plasmon is given for light polarised along b, where the crystal conducts best. That polarisation's ε₁ first rises through zero at 1.28 eV, but with an ε₂ of 36 that is too damped to count as a plasmon. The lowest zero that is sharp, or has little loss, is the plasmon at 12.01 eV.", "For light polarised along b, the ε₂ of the transitions between bands is already over 1 at 0.3 eV, the lowest energy that is looked at, so no onset is given. A clear window, in which it stays under 1 just above the plasmon, is looked for only where the plasmon lies under 5 eV.", "At 633 nm, depending on the polarisation, it reflects 62% along a, 57% along b and 60% along c, a contrast of 4 points by the unrounded values.", "The absorption of a small sphere of it in water has no strong, clear peak between 0.5 and 5 eV, but rises to 69 μm² per μm³ by 5 eV. The sphere's plasmon needs ε₁ near −3.5 and a small ε₂.", "From 0.59 eV to 1.27 eV, ε₁ is negative for one polarisation and positive for another, and that is the widest of several such stretches. But to count as hyperbolic it has to be larger in size than ε₂ in both, and no such range is 0.05 eV wide. Within that stretch it comes nearest at 0.81 eV, where ε is 2.7 + 63i along a, −12 + 56i along b and 9.2 + 62i along c."]}, "run_times": {"this_property": ["r²SCAN single point with independent-particle optics (8 atoms, 900 k-points, 450-point k-mesh for the optics, 139 bands, k·p interpolation between the k-points, spin-polarised): 1.9 min on 16 vCPUs (Intel Xeon)."]}}